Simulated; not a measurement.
{"formula": "Ti4VZn5", "space_group": "Pmmm", "property": "relaxed structure and formation energy", "method": {"name": "r²SCAN", "program": "dft", "known_error": "On magnetic metals in our tests, it missed measured formation enthalpies by 0.08 eV per atom and volumes by 2% on average. Its competing phases and elements may have used any of our builds. Put on one zero, their energies agreed within 0.13 meV per atom in nine of ten, but about one magnetic run in fifty ended in another state."}, "notes": ["The hull is built from a list of measured and predicted phases of these elements, in the same method. Most of those were relaxed by a learned potential and then loosely by DFT, which in a few left the potential's cell as it was.", "In our tests the cohesive energies of 22 transition metals missed by 0.4 eV per atom on average, and a compound carries its elements' errors in proportion.", "The states at the Fermi level are averaged over about 0.1 eV.", "A label such as Ti1 counts that element's sites, in the structure's order.", "The formation energy is relative to ω-Ti (lower in r²SCAN than its usual form), bcc V and hcp Zn.", "Our list of phases has no other structure of this formula, so none was compared.", "r²SCAN can give a metal moments that are too large, or that the real one lacks, and can choose the wrong order."], "structure": {"cell": {"a": 2.779, "b": 3.922, "c": 13.783}, "sites": [["Ti", "2q", 0, 0, 0.1953], ["Ti", "2q", 0, 0, 0.3976], ["V", "1a", 0, 0, 0], ["Zn", "1h", 0.5, 0.5, 0.5], ["Zn", "2t", 0.5, 0.5, 0.095], ["Zn", "2t", 0.5, 0.5, 0.2963]], "relaxed_in": "r²SCAN", "before_relaxation": {"source": "a calculated one from the Alexandria database", "space_group": "P4/mmm", "cell": {"a": 3.187, "c": 14.996}, "sites": [["Ti", "2g", 0, 0, 0.1925], ["Ti", "2g", 0, 0, 0.3974], ["V", "1a", 0, 0, 0], ["Zn", "1d", 0.5, 0.5, 0.5], ["Zn", "2h", 0.5, 0.5, 0.0921], ["Zn", "2h", 0.5, 0.5, 0.2947]]}}, "values": {"formation_energy_eV_per_atom": -0.22, "energy_above_hull_meV_per_atom": 25, "cohesive_energy_eV_per_atom": 3.3, "band_gap_eV": 0.0, "states_at_fermi_level_per_eV_per_atom": 0.5, "unenhanced_sommerfeld_coefficient_mJ_per_K2_per_mol_of_atoms": 1.19, "density_g_per_cm3": 6.29, "volume_Å3_per_atom": 15.03, "magnetic_order": "antiferromagnetic", "kind_of_order_is_decided_in_this_method": true, "net_moment_μB_per_formula_unit": 0.0, "dimensions_of_bonding": 3, "is_polar": false, "nearest_neighbours_Å": {"Zn–Zn": 2.62, "Ti–V": 2.69, "Ti–Ti": 2.78}, "neighbours": {"Ti1": "1 V at 2.69 Å, 8 Zn (4 at 2.77 and 4 at 2.78 Å) and 3 Ti (2 at 2.78 and 1 at 2.79 Å) [cuboctahedron]", "Ti2": "4 Ti (2 at 2.78, 1 at 2.79 and 1 at 2.82 Å) and 8 Zn (4 at 2.78 and 4 at 2.79 Å) [cuboctahedron]", "V": "2 Ti at 2.69 Å, 8 Zn at 2.74 Å and 2 V at 2.78 Å [cuboctahedron]", "Zn1": "4 Zn (2 at 2.78 and 2 at 2.81 Å) and 8 Ti at 2.79 Å [cuboctahedron]", "Zn2": "4 Zn (1 at 2.62, 1 at 2.77 and 2 at 2.78 Å), 4 V at 2.74 Å and 4 Ti at 2.77 Å [cuboctahedron]", "Zn3": "4 Zn (1 at 2.77, 2 at 2.78 and 1 at 2.81 Å) and 8 Ti at 2.78 Å [cuboctahedron]"}, "lowest_mixture_of_other_formulas": [{"formula": "TiZn", "space_group": "P4/mmm", "share_of_atoms": 0.6, "formation_energy_eV_per_atom": -0.263, "structure_is_by_analogy": true}, {"formula": "TiZn2", "space_group": "P6_3/mmc", "share_of_atoms": 0.3, "formation_energy_eV_per_atom": -0.29, "structure_is_from": "the Materials Project"}, {"formula": "V", "share_of_atoms": 0.1}], "energy_above_that_mixture_meV_per_atom": 25}, "notes_on_the_results": {"notes": ["A learned potential took the first steps in at least one of the crystal's relaxations, and DFT finished the one that gave this structure. No distortion of lower symmetry was looked for, except any that an order of spins or orbitals brings, so the crystal may be unstable against one.", "The crystal's relaxation began in space group P4/mmm with 10 atoms in the primitive cell, and didn't keep that symmetry."]}, "run_times": {"relaxation_and_ground_state": ["The learned potential PET-OMat, first guess at the structure, which DFT may not use (10 atoms): 7 s on 4 vCPUs (Intel Xeon).", "r²SCAN single point, 6 runs (10 atoms, spin-polarised): from 29 s (64 k-points) to 5.0 min (288 k-points, light settings) on 4 vCPUs (Intel Xeon), summing to 14 min.", "r²SCAN single point, 2 runs (20 atoms, spin-polarised): 39 s (196 k-points, light settings) and 45 min (300 k-points) on 16 vCPUs.", "r²SCAN relaxation, 15 runs (spin-polarised): from 12 s (10 atoms, 288 k-points, 4 steps) to 3.4 min (20 atoms, 140 k-points, 15 steps) on 16 vCPUs, summing to 9.9 min.", "r²SCAN single point, 9 runs: from 10 s (10 atoms, 324 k-points, light settings) to 43 s (10 atoms, 576 k-points, spin-polarised) on 4 vCPUs (Intel Xeon), summing to 4.1 min.", "r²SCAN single point, 18 runs (spin-polarised): from 9 s (10 atoms, 648 k-points, light settings) to 62 s (40 atoms, 128 k-points, light settings) on 16 vCPUs, summing to 8.1 min.", "r²SCAN single point, 32 runs (spin-polarised): from 25 s (10 atoms, 240 k-points, light settings) to 4.2 min (20 atoms, 768 k-points) on 4 vCPUs (Intel Xeon), summing to 46 min.", "r²SCAN relaxation, 4 runs (spin-polarised): from 47 s (10 atoms, 256 k-points, 9 steps) to 3.1 min (20 atoms, 120 k-points, 4 steps) on 4 vCPUs (Intel Xeon), summing to 6.8 min.", "r²SCAN relaxation (20 atoms, 300 k-points, spin-polarised, 4 steps): 49 s on 16 vCPUs (Intel Xeon).", "r²SCAN relaxation, with its SCF unconverged, 2 runs (spin-polarised): 6.3 min (10 atoms, 252 k-points) and 11 min (20 atoms, 120 k-points) on 4 vCPUs (Intel Xeon).", "r²SCAN relaxation, 2 runs (spin-polarised, 4 steps): 6.3 min (10 atoms, 252 k-points) and 16 min (20 atoms, 120 k-points) on 16 vCPUs (Intel Xeon).", "r²SCAN single point with band energies (20 atoms, 300 k-points, bands at 148 k-points, spin-polarised): 2.6 min on 16 vCPUs (Intel Xeon).", "Together these used 29 vCPU-hours."]}}